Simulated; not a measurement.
{"formula": "La3ScSi2", "space_group": "Immm", "property": "relaxed structure and formation energy", "method": {"name": "r²SCAN", "program": "dft", "known_error": "On alloys and other crystals with few anions or none in our tests, it missed measured formation enthalpies by 0.05 eV per atom and volumes by 1.5% on average. Its competing phases and elements may have used any of our builds. Put on one zero, their energies agreed within 0.13 meV per atom in nine of ten, but about one magnetic run in fifty ended in another state."}, "notes": ["A learned potential took the relaxation's first steps, and DFT finished it. No distortion of lower symmetry was looked for, except any that an order of spins or orbitals brings, so the crystal may be unstable against one.", "The hull is built from a list of measured and predicted phases of these elements, in the same method. Most of those were relaxed by a learned potential and then loosely by DFT, which in a few left the potential's cell as it was.", "In our tests the cohesive energies of 22 transition metals missed by 0.4 eV per atom on average, and a compound carries its elements' errors in proportion.", "The states at the Fermi level are averaged over about 0.1 eV.", "A label such as La1 counts that element's sites, in the structure's order.", "The formation energy is relative to double hcp La, hcp Sc (ferromagnetic in r²SCAN, unlike the real metal; the moments lower that metal by about 40 meV per Sc atom) and diamond Si.", "Our list of phases has no other structure of this formula, so none was compared."], "caution": "Some of these results are doubtful; see the notes after them.", "structure": {"cell": {"a": 4.361, "b": 4.675, "c": 16.45}, "sites": [["La", "2a", 0, 0, 0], ["La", "4j", 0.5, 0, 0.1806], ["Sc", "2c", 0.5, 0.5, 0], ["Si", "4j", 0.5, 0, 0.3739]], "relaxed_in": "r²SCAN", "before_relaxation": {"source": "a calculated one from the Alexandria database", "space_group": "Immm", "cell": {"a": 4.312, "b": 4.667, "c": 16.348}, "sites": [["La", "2a", 0, 0, 0], ["La", "4j", 0.5, 0, 0.1811], ["Sc", "2c", 0.5, 0.5, 0], ["Si", "4j", 0.5, 0, 0.3734]]}}, "values": {"formation_energy_eV_per_atom": -0.577, "energy_above_hull_meV_per_atom": 73, "cohesive_energy_eV_per_atom": 4.77, "band_gap_eV": 0.0, "states_at_fermi_level_per_eV_per_atom": 0.74, "unenhanced_sommerfeld_coefficient_mJ_per_K2_per_mol_of_atoms": 1.73, "density_g_per_cm3": 5.13, "volume_Å3_per_atom": 27.95, "magnetic_order": "ferromagnetic", "kind_of_order_is_decided_in_this_method": true, "net_moment_μB_per_formula_unit": 2.04, "dimensions_of_bonding": 3, "is_polar": false, "nearest_neighbours_Å": {"Sc–Si": 3.01, "La–Si": 3.13}, "neighbours": {"La1": "4 Si at 3.13 Å, 4 Sc at 3.20 Å and 4 La at 3.69 Å", "La2": "5 Si (1 at 3.18 and 4 at 3.32 Å), 6 La (2 at 3.69 and 4 at 3.93 Å) and 2 Sc at 3.78 Å", "Sc": "4 Si at 3.01 Å and 8 La (4 at 3.20 and 4 at 3.78 Å)", "Si": "2 Sc at 3.01 Å and 7 La (2 at 3.13, 1 at 3.18 and 4 at 3.32 Å)"}, "lowest_mixture_of_other_formulas": [{"formula": "LaScSi", "space_group": "I4/mmm", "share_of_atoms": 0.5, "formation_energy_eV_per_atom": -0.699, "structure_is_from": "the Materials Project"}, {"formula": "La5Si3", "space_group": "I4/mcm", "share_of_atoms": 0.444, "formation_energy_eV_per_atom": -0.676, "structure_is_from": "the Materials Project"}, {"formula": "La", "share_of_atoms": 0.056}], "energy_above_that_mixture_meV_per_atom": 73}, "notes_on_the_results": {"notes": ["DFT often gives a metal weak moments that the real one lacks, so this one's may not be real."]}, "run_times": {"relaxation_and_ground_state": ["The learned potential PET-MAD, first guess at the structure, which DFT may not use (6 atoms): 10 s on 4 vCPUs (AMD EPYC).", "r²SCAN single point, 8 runs (6 atoms): from 9 s (240 k-points, light settings) to 25 s (240 k-points, spin-polarised, light settings) on 4 vCPUs (Intel Xeon), summing to 2.6 min.", "r²SCAN single point, 9 runs (spin-polarised): from 7 s (12 atoms, 120 k-points, light settings) to 26 s (12 atoms, 288 k-points) on 16 vCPUs, summing to 2.4 min.", "r²SCAN relaxation (6 atoms, 243 k-points, spin-polarised, 5 steps): 12 s on 16 vCPUs (AMD EPYC).", "r²SCAN single point with band energies (6 atoms, 576 k-points, bands at 229 k-points, spin-polarised): 20 s on 16 vCPUs (Intel Xeon).", "Together these used 58 vCPU-minutes."]}}